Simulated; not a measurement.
{"material": "I4/mmm In(110) on P-31m BaSb₂O₆(10-12)", "family": "metals on semiconductors and insulators", "design": {"substrate": "BaSb2O6", "film": "In", "fit": 1}, "method": "One abrupt interface between two stoichiometric slabs in vacuum, at 0 K, with the film strained to the substrate. Indices are on the axes of each space group's standard setting. Each crystal was relaxed beforehand in r²SCAN+rVV10 in VASP. The learned potential PET-MAD ranked its faces and endings, and with D3 chose the arrangement, and but for magnetic metals and some other magnets set the film's thinning and inner displacements and each slab's far face, which DFT holds as they are. r²SCAN+rVV10 in our DFT code (PAW, 480 eV, dipole correction) relaxed up to 6 Å on each side of the interface, and the same atoms of each slab alone, for up to three pairs of endings. The values are those of the pair with the highest work of separation less the cost of its two cuts, which is the potential's less what the bare slabs gain in DFT. Band edges are those of the unstrained bulk crystals in HSE06, plus any spin–orbit shift from r²SCAN in VASP, lined up by the atoms' potentials in each slab's middle, and followed to the interface along any field there.", "check_against_measurements": {"summary": "The barriers were compared with published measurements on 249 pairs, whatever face was measured and with a pair's two barriers related by its measured gap, and were 0.45 eV off for electrons and 0.53 for holes (root mean square), with the largest misses on wide gaps. Their differences between two substrates under one metal beat predicting none, though for electrons only narrowly without the gaps of over 5 eV, but those between two metals on one substrate didn't: they were 0.44 eV off against 0.38, though 70% of those measured at 0.2 eV or more had the right sign. The works were compared with those of 62 pairs, mostly from liquid drops on ceramics or glass and then raised by 28% (the median by which the solid metals' calculated surface energies exceed their liquids' measured surface tensions), and were 0.76 J/m² too high on average, most of all on nitrides, SiC and diamond, and their differences were worse than predicting none (1.04 against 0.54 J/m²). The dipole is unchecked. Where two metals' barriers were calculated to differ by 0.65 eV or more, the measured difference was typically a third of that, so a ranking of metals is the calculation's, and may not hold in real contacts. The 25 electron barriers that were calculated at 0.6 eV or less, with 1.5 eV or more for holes, were 0.5 eV too low on average. About a fifth of the library was added after this comparison: most of its magnets, ordered alloys and semimetals, every crystal of over 24 atoms, and those with Pr, Nd or a noble gas. Eleven electron barriers with those metals, seven of them Cr's, were then 0.77 eV off, or 0.43 without Cr on BN, which was 2.2 eV too low. Three more were stopped unfinished.", "properties": {"electron barrier": {"bar": "missed, with an error in a change of substrate of 0.63 eV, against a bar of 0.40 and 1.31 for predicting no change", "least_change_taken_as_resolved": "0.65 eV"}, "hole barrier": {"bar": "missed, with an error in a change of substrate of 0.80 eV, against a bar of 0.40 and 1.71 for predicting no change", "least_change_taken_as_resolved": "0.8 eV"}}, "failed": {"a barrier's change between two metals on one substrate": "an error of 0.44 eV, against a bar of 0.40 and 0.38 for predicting no change", "work of separation": "an error in a change of 1.04 J/m², against a bar of 0.45 and 0.54 for predicting no change"}}, "warnings": ["Nothing tests how far the two crystals would react in time, or whether this interface could be grown. Other faces, endings or oxygen contents can give very different values."], "caution": "Some of these results are doubtful; see the notes after them.", "substrate": {"formula": "BaSb2O6", "space_group": "P-31m", "face": "(10-12)", "cells_in_the_ending": 1, "outer_planes_before_relaxing": "SbO, O at 0.4 Å, BaO₂ at 1.0 Å, SbO at 1.6 Å", "on_the_relaxed_bare_face": "each element's outermost atom lies at a depth of 0.0 Å for O, 0.8 Å for Sb and 1.3 Å for Ba", "hse06_gap_eV": 4.87, "r2scan_rvv10_gap_without_spin_orbit_coupling_eV": 3.77, "spin_orbit_coupling_included": true, "bare_ionisation_energy_eV": 8.6, "bare_electron_affinity_eV": 3.73}, "film": {"formula": "In", "space_group": "I4/mmm", "face": "(110)", "cells_in_the_ending": 1, "outer_planes_before_relaxing": "In, In at 2.3 Å", "note": "The lattice lengths are the unstrained crystal's, and the bare levels the strained film's.", "bare_work_function_eV": 4.11}, "fit": "10 cells of In(110) on 2 of BaSb₂O₆(10-12), with [2-2-1] along [1-210], in 115.4 Å² and 194 atoms; the film is strained by +3.1% and +1.3% in the plane and −3.6% along its normal", "values": {"electron_barrier_eV": 0.88, "hole_barrier_eV": 3.99, "work_of_separation_J_per_m2": 1.33, "shortest_distance_across_A": 2.11, "interface_dipole_eV": -0.5}, "standard_errors": {}, "definitions": {"electron_barrier_eV": "The substrate's conduction edge less the Fermi level.", "hole_barrier_eV": "The Fermi level less the substrate's valence edge.", "work_of_separation_J_per_m2": "The energy to part the interface into two relaxed slabs, with the film still strained.", "shortest_distance_across_A": "The shortest distance between an atom of the substrate and one of the film.", "interface_dipole_eV": "How far joining raises the film's levels against the substrate's, from where a common vacuum level puts them."}, "search": ["the learned potential PET-MAD, with D3's dispersion, relaxed 32 placings, and has a work of separation of 1.38 J/m² for this one", "BaSb₂O₆ ends, before relaxing and in one cell of its face, in SbO, O at 0.4 Å, BaO₂ at 1.0 Å, SbO at 1.6 Å"], "other_endings": [], "bonding": "shortest distance across 2.11 Å (In–O, the film's atom first); contacts within 1.17 times their covalent radii and 0.7 Å of both atoms' shortest: In–O 7.8 per nm² at 2.11–2.36 Å, In–Ba 4.3 per nm² at 3.81–4.16 Å", "structure": {"cell_A": [[10.627, 0.0, 0.0], [0.0, 10.856, 0.0], [0.0, 0.0, 43.2]], "symbols": "O Sb O O Ba O O Sb O O Sb O O Ba O O Sb O O Sb O O Ba O O Sb O O Sb O O Ba O O Sb O O Sb O O Ba O O Sb O O Sb O O Ba O O Sb O O Sb O O Ba O O Sb O O Sb O O Ba O O Sb O O Sb O O Ba O O Sb O O Sb O O Ba O O Sb O O Sb O O Ba O O Sb O O Sb O O Ba O O Sb O O Sb O O Ba O O Sb O O Sb O O Ba O O Sb O O Sb O O Ba O O Sb O O Sb O O Ba O O Sb O In In In In In In In In In In In In In In In In In In In In In In In In In In In In In In In In In In In In In In In In In In In In In In In In In In", "substrate_atoms": 144, "positions_from_the_learned_potential_A": [[2.03, 0.11, 6.78], [2.52, 9.16, 7.33], [3.59, 7.87, 6.55], [4.27, 1.93, 7.57], [2.63, 5.61, 7.83], [1.2, 8.1, 8.1], [1.65, 2.9, 8.14], [2.66, 1.18, 8.41], [3.31, 10.13, 8.84], [4.7, 4.42, 9.1], [10.61, 2.48, 9.18], [1.02, 0.79, 9.48], [1.66, 5.81, 10.14], [0.09, 9.24, 10.19], [3.66, 1.75, 10.07], [4.28, 6.74, 10.67], [5.31, 5.03, 10.93], [0.61, 3.16, 10.99], [2.04, 8.22, 11.64], [2.66, 6.33, 11.77], [3.68, 4.64, 12.02], [4.29, 9.73, 12.56], [2.66, 2.21, 12.58], [1.02, 5.54, 12.59], [1.64, 10.63, 13.13], [2.66, 8.94, 13.39], [3.27, 7.04, 13.53], [4.7, 1.28, 14.07], [0.0, 10.24, 14.2], [1.02, 8.54, 14.46], [1.64, 2.77, 15.0], [0.0, 6.11, 15.02], [3.68, 9.44, 15.03], [4.29, 3.68, 15.57], [5.31, 1.98, 15.83], [0.61, 0.09, 15.97], [2.04, 5.18, 16.51], [2.66, 3.28, 16.64], [3.68, 1.59, 16.9], [4.29, 6.68, 17.44], [2.66, 10.01, 17.46], [1.02, 2.49, 17.47], [1.64, 7.58, 18.01], [2.66, 5.88, 18.27], [3.27, 3.99, 18.41], [4.7, 9.08, 18.95], [0.0, 7.18, 19.08], [1.02, 5.49, 19.34], [1.64, 10.58, 19.89], [0.0, 3.05, 19.9], [3.68, 6.39, 19.91], [4.32, 0.62, 20.45], [5.33, 9.77, 20.69], [0.63, 7.89, 20.86], [2.07, 2.13, 21.35], [2.68, 0.23, 21.49], [3.71, 9.41, 21.81], [4.29, 3.61, 22.43], [2.6, 7.09, 22.52], [1.07, 10.27, 22.32], [1.63, 4.54, 23.0], [2.62, 2.81, 23.13], [3.27, 0.92, 23.28], [4.64, 5.95, 23.96], [10.62, 4.09, 24.04], [0.97, 2.32, 24.13], [1.22, 8.05, 24.83], [10.57, 10.68, 24.52], [3.56, 3.3, 24.86], [3.92, 8.46, 24.98], [4.99, 6.94, 25.67], [0.6, 4.38, 25.91], [7.34, 0.11, 6.78], [7.84, 9.16, 7.33], [8.9, 7.87, 6.55], [9.58, 1.93, 7.57], [7.94, 5.61, 7.83], [6.51, 8.1, 8.1], [6.96, 2.9, 8.14], [7.97, 1.18, 8.41], [8.63, 10.13, 8.84], [10.01, 4.42, 9.1], [5.3, 2.48, 9.18], [6.33, 0.79, 9.48], [6.97, 5.81, 10.14], [5.4, 9.24, 10.19], [8.97, 1.75, 10.07], [9.59, 6.74, 10.67], [10.62, 5.03, 10.93], [5.92, 3.16, 10.99], [7.35, 8.22, 11.64], [7.97, 6.33, 11.77], [8.99, 4.64, 12.02], [9.61, 9.73, 12.56], [7.97, 2.21, 12.58], [6.33, 5.54, 12.59], [6.95, 10.63, 13.13], [7.97, 8.94, 13.39], [8.58, 7.04, 13.53], [10.01, 1.28, 14.07], [5.31, 10.24, 14.2], [6.33, 8.54, 14.46], [6.95, 2.77, 15.0], [5.31, 6.11, 15.02], [8.99, 9.44, 15.03], [9.61, 3.68, 15.57], [10.63, 1.98, 15.83], [5.93, 0.09, 15.97], [7.36, 5.18, 16.51], [7.97, 3.28, 16.64], [8.99, 1.59, 16.9], [9.61, 6.68, 17.44], [7.97, 10.01, 17.46], [6.33, 2.49, 17.47], [6.95, 7.58, 18.01], [7.97, 5.88, 18.27], [8.58, 3.99, 18.41], [10.01, 9.08, 18.95], [5.31, 7.18, 19.08], [6.33, 5.49, 19.34], [6.95, 10.58, 19.89], [5.31, 3.05, 19.9], [8.99, 6.39, 19.91], [9.63, 0.63, 20.47], [0.01, 9.77, 20.69], [5.95, 7.89, 20.86], [7.36, 2.13, 21.42], [7.98, 0.24, 21.51], [9.03, 9.41, 21.83], [9.57, 3.61, 22.42], [7.89, 7.06, 22.54], [6.37, 10.25, 22.34], [6.94, 4.53, 23.03], [7.92, 2.81, 23.21], [8.55, 0.91, 23.32], [10.0, 5.97, 24.01], [5.3, 4.09, 24.08], [6.25, 2.32, 24.19], [6.56, 7.86, 24.97], [5.25, 10.66, 24.55], [8.97, 3.29, 24.88], [9.19, 8.52, 25.18], [10.39, 7.05, 25.67], [5.9, 4.58, 25.87], [8.22, 6.2, 36.65], [10.35, 5.11, 34.4], [8.22, 6.19, 32.15], [10.53, 5.42, 29.75], [7.89, 6.07, 28.02], [9.28, 2.94, 36.65], [0.78, 1.86, 34.4], [9.28, 2.94, 32.15], [0.53, 2.36, 29.57], [9.4, 3.55, 27.14], [1.85, 4.02, 36.65], [3.97, 2.94, 34.4], [1.84, 4.02, 32.15], [4.45, 1.36, 29.55], [2.31, 3.31, 26.65], [5.03, 5.11, 36.65], [7.16, 4.03, 34.4], [5.03, 5.11, 32.15], [7.14, 4.04, 30.14], [5.98, 3.2, 27.46], [10.35, 10.54, 36.65], [1.84, 9.46, 34.4], [10.35, 10.54, 32.15], [1.96, 9.57, 30.16], [10.35, 10.47, 28.27], [2.91, 0.77, 36.65], [5.03, 10.54, 34.4], [2.91, 0.77, 32.15], [5.83, 9.63, 28.98], [2.45, 0.53, 27.55], [6.1, 1.85, 36.65], [8.22, 0.77, 34.4], [6.09, 1.85, 32.15], [8.15, 0.79, 30.14], [7.81, 0.85, 27.18], [0.78, 7.28, 36.65], [2.91, 6.2, 34.4], [0.78, 7.28, 32.15], [3.37, 4.21, 29.29], [2.27, 6.97, 28.71], [3.97, 8.37, 36.65], [6.1, 7.29, 34.4], [3.97, 8.37, 32.15], [5.25, 6.79, 29.57], [2.45, 8.76, 26.43], [7.16, 9.45, 36.65], [9.28, 8.37, 34.4], [7.16, 9.45, 32.15], [9.08, 8.28, 29.86], [7.66, 8.7, 26.62]], "relaxed_positions_A": [[2.03, 0.11, 6.78], [2.52, 9.16, 7.33], [3.59, 7.87, 6.55], [4.27, 1.93, 7.57], [2.63, 5.61, 7.83], [1.2, 8.1, 8.1], [1.65, 2.9, 8.14], [2.66, 1.18, 8.41], [3.31, 10.13, 8.84], [4.7, 4.42, 9.1], [10.61, 2.48, 9.18], [1.02, 0.79, 9.48], [1.66, 5.81, 10.14], [0.09, 9.24, 10.19], [3.66, 1.75, 10.07], [4.28, 6.74, 10.67], [5.31, 5.03, 10.93], [0.61, 3.16, 10.99], [2.04, 8.22, 11.64], [2.66, 6.33, 11.77], [3.68, 4.64, 12.02], [4.29, 9.73, 12.56], [2.66, 2.21, 12.58], [1.02, 5.54, 12.59], [1.64, 10.63, 13.13], [2.66, 8.94, 13.39], [3.27, 7.04, 13.53], [4.7, 1.28, 14.07], [0.0, 10.24, 14.2], [1.02, 8.54, 14.46], [1.64, 2.77, 15.0], [0.0, 6.11, 15.02], [3.68, 9.44, 15.03], [4.29, 3.68, 15.57], [5.31, 1.98, 15.83], [0.61, 0.09, 15.97], [2.04, 5.18, 16.51], [2.66, 3.28, 16.64], [3.68, 1.59, 16.9], [4.29, 6.68, 17.44], [2.66, 10.01, 17.46], [1.02, 2.49, 17.47], [1.64, 7.58, 18.01], [2.66, 5.88, 18.27], [3.27, 3.99, 18.41], [4.7, 9.08, 18.95], [0.0, 7.18, 19.08], [1.02, 5.49, 19.34], [1.64, 10.58, 19.89], [0.0, 3.05, 19.9], [3.68, 6.39, 19.91], [4.32, 0.61, 20.42], [5.33, 9.77, 20.69], [0.63, 7.9, 20.84], [2.1, 2.13, 21.31], [2.69, 0.23, 21.48], [3.71, 9.41, 21.8], [4.3, 3.62, 22.38], [2.58, 7.11, 22.56], [1.07, 10.27, 22.31], [1.63, 4.54, 22.95], [2.64, 2.82, 23.1], [3.28, 0.93, 23.24], [4.66, 5.97, 23.91], [10.63, 4.07, 24.0], [0.97, 2.3, 24.03], [1.19, 8.04, 24.82], [10.54, 10.66, 24.53], [3.57, 3.3, 24.81], [3.88, 8.45, 24.95], [5.0, 6.95, 25.63], [0.63, 4.35, 25.85], [7.34, 0.11, 6.78], [7.84, 9.16, 7.33], [8.9, 7.87, 6.55], [9.58, 1.93, 7.57], [7.94, 5.61, 7.83], [6.51, 8.1, 8.1], [6.96, 2.9, 8.14], [7.97, 1.18, 8.41], [8.63, 10.13, 8.84], [10.01, 4.42, 9.1], [5.3, 2.48, 9.18], [6.33, 0.79, 9.48], [6.97, 5.81, 10.14], [5.4, 9.24, 10.19], [8.97, 1.75, 10.07], [9.59, 6.74, 10.67], [10.62, 5.03, 10.93], [5.92, 3.16, 10.99], [7.35, 8.22, 11.64], [7.97, 6.33, 11.77], [8.99, 4.64, 12.02], [9.61, 9.73, 12.56], [7.97, 2.21, 12.58], [6.33, 5.54, 12.59], [6.95, 10.63, 13.13], [7.97, 8.94, 13.39], [8.58, 7.04, 13.53], [10.01, 1.28, 14.07], [5.31, 10.24, 14.2], [6.33, 8.54, 14.46], [6.95, 2.77, 15.0], [5.31, 6.11, 15.02], [8.99, 9.44, 15.03], [9.61, 3.68, 15.57], [10.63, 1.98, 15.83], [5.93, 0.09, 15.97], [7.36, 5.18, 16.51], [7.97, 3.28, 16.64], [8.99, 1.59, 16.9], [9.61, 6.68, 17.44], [7.97, 10.01, 17.46], [6.33, 2.49, 17.47], [6.95, 7.58, 18.01], [7.97, 5.88, 18.27], [8.58, 3.99, 18.41], [10.01, 9.08, 18.95], [5.31, 7.18, 19.08], [6.33, 5.49, 19.34], [6.95, 10.58, 19.89], [5.31, 3.05, 19.9], [8.99, 6.39, 19.91], [9.62, 0.62, 20.44], [0.01, 9.77, 20.69], [5.95, 7.89, 20.84], [7.38, 2.13, 21.38], [7.98, 0.24, 21.5], [9.03, 9.42, 21.82], [9.58, 3.61, 22.37], [7.87, 7.09, 22.61], [6.37, 10.25, 22.33], [6.95, 4.53, 22.98], [7.93, 2.82, 23.18], [8.55, 0.92, 23.29], [10.02, 5.95, 23.97], [5.31, 4.1, 24.04], [6.25, 2.33, 24.12], [6.53, 7.93, 24.94], [5.23, 10.65, 24.56], [8.98, 3.26, 24.83], [9.16, 8.47, 25.07], [10.37, 7.02, 25.63], [5.94, 4.59, 25.8], [8.22, 6.2, 36.68], [10.35, 5.12, 34.43], [8.22, 6.2, 32.18], [10.46, 5.35, 29.86], [7.91, 5.95, 27.91], [9.28, 2.94, 36.68], [0.78, 1.86, 34.43], [9.28, 2.94, 32.18], [0.72, 2.33, 29.69], [9.49, 3.44, 27.11], [1.84, 4.03, 36.68], [3.97, 2.95, 34.43], [1.84, 4.03, 32.18], [4.31, 1.3, 29.59], [2.4, 3.43, 26.7], [5.03, 5.11, 36.68], [7.16, 4.03, 34.43], [5.03, 5.11, 32.18], [7.11, 4.03, 30.12], [5.85, 3.2, 27.42], [10.35, 10.54, 36.68], [1.84, 9.46, 34.43], [10.34, 10.54, 32.18], [1.93, 9.6, 30.17], [10.27, 10.47, 28.32], [2.91, 0.77, 36.68], [5.03, 10.54, 34.43], [2.91, 0.77, 32.18], [5.82, 9.66, 29.15], [2.36, 0.57, 27.47], [6.1, 1.86, 36.68], [8.22, 0.77, 34.43], [6.09, 1.85, 32.18], [8.17, 0.82, 30.22], [7.7, 0.84, 27.29], [0.78, 7.28, 36.68], [2.91, 6.2, 34.43], [0.78, 7.28, 32.18], [3.46, 4.24, 29.4], [2.22, 6.93, 28.76], [3.97, 8.37, 36.68], [6.1, 7.29, 34.43], [3.97, 8.37, 32.18], [5.32, 6.78, 29.59], [2.43, 8.71, 26.46], [7.16, 9.46, 36.68], [9.28, 8.37, 34.43], [7.16, 9.45, 32.18], [8.99, 8.2, 29.83], [7.69, 8.68, 26.6]], "largest_force_eV_per_A": 0.067}, "notes_on_the_results": {"known_limit": "Against measurements of liquid metals on crystals with a gap, this method's works of separation did worse than predicting no change. They are those of ideal, clean faces, and can be many times the measured ones, above all on diamond, SiC and nitrides. ", "warnings": ["The joined cell has rearranged, moving an atom of In in In by 2.1 Å, and another search could end elsewhere.", "The crystals have begun to react or mix, and the values include that. These atoms have lost at least half of their shortest bonds to their own crystal, and are bonded to the other: 1 O of BaSb₂O₆ (from Sb to In) and 1 In of In (from In to O).", "The calculated cell of In differs in shape from its measured one by over 5%, so the fit and the strains may not be the real crystal's.", "In the joined cell, through much of the slab of In, some distances between neighbours have changed by about 0.4 Å beyond any strain, so it may no longer have the structure that is named."]}, "run_times": ["structure search with the learned potential PET-MAD and D3 (194 atoms): 869 s on 16 vCPUs (AMD EPYC).", "r²SCAN+rVV10 potentials and edges of a bulk crystal in our DFT code (9 atoms): 5 s on 16 vCPUs (AMD EPYC).", "HSE06 band edges of a bulk crystal in our DFT code (9 atoms): 8 s on 16 vCPUs (AMD EPYC).", "r²SCAN+rVV10 relaxation of a slab in our DFT code, 3 runs (50 to 194 atoms): 83 to 778 s each on 16 vCPUs (AMD EPYC, Intel Xeon).", "r²SCAN+rVV10 single point of a slab in our DFT code (194 atoms): 278 s on 60 vCPUs (Intel Xeon).", "r²SCAN+rVV10 single point of a slab in our DFT code, 2 runs (50 to 144 atoms): 214 to 443 s each on 16 vCPUs (Intel Xeon)."]}